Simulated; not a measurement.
{"formula": "SmGdV2O8", "space_group": "I-4m2", "property": "relaxed structure and formation energy", "method": {"name": "r²SCAN", "program": "our DFT code", "known_error": "On compounds of trivalent lanthanides with 4f in the core in our tests, it missed measured volumes by 1.5% and five formation enthalpies by 0.1 eV per atom on average. Its competing phases and elements may have used any of our builds. Put on one zero, their energies agreed within 0.13 meV per atom in nine of ten, but about one magnetic run in fifty ended in another state."}, "notes": ["A learned potential took the relaxation's first steps, and DFT finished it. No distortion of lower symmetry was looked for, except any that an order of spins or orbitals brings, so the crystal may be unstable against one.", "The hull is built from a list of measured and predicted phases of these elements, in the same method. Most of those were relaxed by a learned potential and then loosely by DFT, which in a few left the potential's cell as it was.", "A label such as V1 counts that element's sites, in the structure's order.", "Our list of phases has no other structure of this formula, so none was compared.", "Sm is calculated as trivalent, with its 4f electrons held in the core, so their moment and levels are left out. Its PAW file is pslibrary's, regenerated with an added f projector that was set by agreement with VASP.", "Holding 4f in the core leaves false steps in formation energy from one lanthanide to the next. In our tests against measurement, and relative to La₂O₃, the sesquioxides in plain r²SCAN are bound too weakly by 0.4 eV for each Pr, 0.25 for Nd and 0.1 for Sm, and too strongly by up to 0.1 for Tb to Er and 0.2 for Tm. Gd's and Lu's, with 4f in the valence, are 0.15 and 0.2 too weak on that scale. The steps are smaller in alloys. The energy above the hull mostly cancels these steps. A frozen 4f shell overstates the lanthanides' contraction. In our r²SCAN tests against measured cells, insulators' volumes were typically 2% too large with Pr or Nd and 1 to 2% too small with Dy to Tm, against 0.5% too large with Y, La or Lu. Sm's empty 4f level may really lie below the conduction band, and narrow the gap.", "The gap in r²SCAN is usually too narrow, unless a real 4f level lies inside it.", "r²SCAN can choose the wrong magnetic order, or give one to a crystal that really has none."], "caution": "Some of these results are doubtful; see the notes after them.", "values": {"formation_energy_eV_per_atom": -3.265, "energy_above_hull_meV_per_atom": 0, "band_gap_eV": 3.34, "gap_is_direct": true, "least_direct_gap_eV": 3.34, "density_g_per_cm3": 5.36, "volume_Å3_per_atom": 13.89, "magnetic_order_without_the_4f_moments_of_Sm": "ferromagnetic", "kind_of_order_is_decided_in_this_method": false, "net_moment_without_the_4f_moments_of_Sm_μB_per_formula_unit": 7.0, "dimensions_of_bonding": 3, "is_polar": false, "nearest_neighbours_Å": {"V–O": 1.71, "Gd–O": 2.36, "Sm–O": 2.36}, "neighbours": {"Sm": "8 O (4 at 2.36 and 4 at 2.47 Å) [distorted SmO₈ triangular dodecahedron]", "Gd": "8 O (4 at 2.36 and 4 at 2.46 Å) [distorted GdO₈ triangular dodecahedron]", "V1": "4 O at 1.71 Å [VO₄ tetrahedron, angles 101 to 114°]", "V2": "4 O at 1.71 Å [VO₄ tetrahedron, angles 100 to 114°]", "O1": "1 V at 1.71 Å, 1 Gd at 2.36 Å and 1 Sm at 2.47 Å", "O2": "1 V at 1.71 Å, 1 Sm at 2.36 Å and 1 Gd at 2.46 Å"}, "shortest_distances_of_other_pairs_Å": {"Sm–V": 3.18, "Gd–V": 3.18, "Sm–Gd": 3.95, "V–V": 3.95}, "lowest_mixture_of_other_formulas": [{"formula": "Sm3GdV4O16", "space_group": "C222", "share_of_atoms": 0.5, "formation_energy_eV_per_atom": -3.272, "structure_is_by_analogy": true}, {"formula": "SmGd3V4O16", "space_group": "C222", "share_of_atoms": 0.5, "formation_energy_eV_per_atom": -3.258, "structure_is_by_analogy": true}], "energy_above_that_mixture_meV_per_atom": 0}, "structure": {"cell": {"a": 7.243, "c": 6.354}, "sites": [["Sm", "2a", 0, 0, 0], ["Gd", "2c", 0, 0.5, 0.25], ["V", "2b", 0, 0, 0.5], ["V", "2d", 0, 0.5, 0.75], ["O", "8i", 0.1824, 0, 0.6706], ["O", "8i", 0.319, 0, 0.0779]], "relaxed_in": "r²SCAN", "before_relaxation": {"source": "a guess, made by putting other elements into another crystal's structure, and relaxing or resizing it with learned potentials", "space_group": "I-4m2", "cell": {"a": 7.322, "c": 6.431}, "sites": [["Sm", "2a", 0, 0, 0], ["Gd", "2c", 0, 0.5, 0.25], ["V", "2b", 0, 0, 0.5], ["V", "2d", 0, 0.5, 0.75], ["O", "8i", 0.1831, 0, 0.673], ["O", "8i", 0.3182, 0, 0.0758]]}}, "notes_on_the_results": {"notes": ["Through its 8 O, Sm shares edges with 4 Gd and 2 V, and corners with 4 V. Through its 8 O, Gd shares edges with 4 Sm and 2 V, and corners with 4 V. Through its 4 O, V1 shares edges with 2 Sm, and corners with 4 Gd. Through its 4 O, V2 shares edges with 2 Gd, and corners with 4 Sm.", "The formation energy is relative to rhombohedral Sm, ferromagnetic hcp Gd, bcc V and O₂ molecules.", "The relaxed crystal is itself among the listed phases, one built by analogy with a form of GdYV₂O₈.", "The magnetic order is undecided, since the lowest states are too close to rank with confidence.", "The band gap is direct, at Γ. Both edges of the gap belong to the majority spin."]}, "run_times": {"relaxation_and_ground_state": ["The learned potential PET-OMat, first guess at the structure, which DFT may not use (12 atoms): 6 s on 4 vCPUs (Intel Xeon).", "Our DFT code, r²SCAN single point, 7 runs (spin-polarised): from 22 s (12 atoms, 4×4×4 k-mesh, light settings) to 64 s (24 atoms, 32 k-points, light settings) on 4 vCPUs (Intel Xeon), summing to 5.2 min.", "Our DFT code, r²SCAN single point, 3 runs (spin-polarised): from 22 s (48 atoms, 16 k-points, light settings) to 65 s (24 atoms, 128 k-points) on 16 vCPUs (Intel Xeon), summing to 2.4 min.", "Our DFT code, r²SCAN relaxation (12 atoms, 4×4×4 k-mesh, spin-polarised, 6 steps): 43 s on 4 vCPUs (Intel Xeon).", "Our DFT code, r²SCAN single point with band energies (12 atoms, 256 k-points, bands at 60 k-points, spin-polarised): 18 s on 16 vCPUs (Intel Xeon).", "Our DFT code, r²SCAN single point with band energies (12 atoms, 256 k-points, bands at 4 k-points, spin-polarised): 41 s on 4 vCPUs (Intel Xeon).", "Together these used 70 vCPU-minutes."]}}